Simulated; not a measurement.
{"formula": "Sr2MnNbO6", "space_group": "I4/m", "property": "magnetic ground state among collinear orders", "method": {"name": "r²SCAN+U (U = 1.7 eV on Mn)", "program": "dft", "known_error": "On oxides and halides with a U in our tests, it told rightly whether a magnet has a net moment or is an antiferromagnet in 158 of 184, missed measured ordered moments by 0.3 μB on average, and gave an order to 10 of 11 that really have none. Its competing phases and elements may have used one too. Put on one zero, their energies agreed within 0.13 meV per atom in nine of ten, but about one magnetic run in fifty ended in another state."}, "notes": ["The moments are spins alone, and a site's is that within a sphere whose radius is about 0.4 of its atom's shortest bond.", "A label such as O2 counts that element's sites, in the structure's order.", "In our tests on oxides, the gap in r²SCAN with a U missed measured ones by 0.5 eV on average, and was about as often too wide as too narrow."], "caution": "Some of these results are doubtful; see the notes after them.", "structure": {"cell": {"a": 5.675, "c": 7.766}, "sites": [["Sr", "4d", 0, 0.5, 0.25], ["Mn", "2a", 0, 0, 0], ["Nb", "2b", 0, 0, 0.5], ["O", "4e", 0, 0, 0.243], ["O", "8h", 0.223, 0.2899, 0]], "relaxed_in": "r²SCAN+U (U = 1.7 eV on Mn)", "starting_structure": "a calculated one from the Materials Project"}, "values": {"magnetic_order": "antiferromagnetic", "kind_of_order_is_decided_in_this_method": true, "net_moment_μB_per_formula_unit": 0.0, "site_moments_μB": {"Mn": [3.27, -3.27], "O2": [0.02, -0.02]}, "list_of_orders": [{"order": "the ground state's order (spins opposed in half of the Mn–Mn pairs at 5.58 Å and all at 5.68 Å)", "energy_meV_per_magnetic_atom": -9.6}, {"order": "spins opposed in all of the Mn–Mn pairs at 5.58 Å and none at 5.68 Å", "energy_meV_per_magnetic_atom": -7.4}, {"order": "spins opposed in half of the Mn–Mn pairs at 5.58 Å and half at 5.68 Å", "energy_meV_per_magnetic_atom": -3.0}, {"order": "parallel spins", "energy_meV_per_magnetic_atom": 0}]}, "ground_state": {"method": "r²SCAN+U", "program": "dft", "energy_above_hull_meV_per_atom": 9}, "notes_on_the_results": {"notes": ["By their coarse meshes of k-points, the list's energies can be several meV off.", "The crystal lies 9 meV per atom above another structure of this formula, one from the Materials Project in space group P2_1/m.", "Spins are opposed in half of the Mn–Mn pairs at 5.58 Å and in all at 5.68 Å. The spins form alternating (110) layers, 4.0 Å apart.", "This is the lowest state found from four collinear starts. The list's distances and energies, per Mn, are from rougher runs with fewer k-points, on the structure relaxed from parallel spins. With the full k-points, and relaxed only where that promised a gain, this state lies 9.6 meV per Mn below parallel spins. Relaxing this order promised next to no gain, so its structure is the one to which the parallel start relaxed.", "The electrons with a U may settle in several states, and this is the lowest that a search found in this cell."]}}